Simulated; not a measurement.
{"material": "Fd-3m YPt₂(100) on Pm-3m LaPd₃(100)", "family": "joints between two conductors", "design": {"substrate": "LaPd3", "film": "YPt2", "fit": 1}, "method": "One abrupt interface between two stoichiometric slabs in vacuum, at 0 K, with the film strained to the substrate. Indices are on the axes of each space group's standard setting. Each crystal was relaxed beforehand in r²SCAN+rVV10 in VASP. The learned potential PET-MAD ranked its faces and endings, and with D3 chose the arrangement, and but for magnetic metals and some other magnets set the film's thinning and inner displacements and each slab's far face, which DFT holds as they are. r²SCAN+rVV10 in our DFT code (PAW, 480 eV, dipole correction) relaxed up to 6 Å on each side of the interface, and the same atoms of each slab alone, for up to three pairs of endings. The values are those of the pair with the highest work of separation less the cost of its two cuts, which is the potential's less what the bare slabs gain in DFT.", "check_against_measurements": {"summary": "The works were compared with published values for 30 pairs. The 6 pairs of solid elements, whose values rest on estimated surface energies, were 0.27 J/m² off (root mean square), but the 24 of a metal on a carbide, nitride or boride, mostly measured as liquid drops and then raised by 28% (the median by which the solid metals' calculated surface energies exceed their liquids' measured surface tensions), were 1.3 J/m² too high on average, and their differences hardly beat predicting none (1.15 against 1.26 J/m²). The work functions of 41 faces, nearly all of elements, were 0.31 eV off, and 0.11 eV too low on average. Works between other compounds, and the distance, are unchecked. About a fifth of the library was added after this comparison: most of its magnets, ordered alloys and semimetals, every crystal of over 24 atoms, and those with Pr, Nd or a noble gas.", "properties": {"work of separation": {"bar": "missed, with an error in a change of 1.18 J/m², against a bar of 0.45 and 1.44 for predicting no change", "least_change_taken_as_resolved": "1.45 J/m²"}, "contact potential": {"bar": "missed, with an error in a change of 0.41 eV, against a bar of 0.30 and 0.82 for predicting no change", "least_change_taken_as_resolved": "0.45 eV"}}}, "warnings": ["Nothing tests how far the two crystals would react in time, or whether this interface could be grown. Other faces, endings or oxygen contents can give very different values."], "caution": "Some of these results are doubtful; see the notes after them.", "substrate": {"formula": "LaPd3", "space_group": "Pm-3m", "lattice_lengths_A": [4.184, 4.184, 4.184], "face": "(100)", "cells_in_the_ending": 1, "outer_planes_before_relaxing": "Pd₂, LaPd at 2.1 Å", "on_the_relaxed_bare_face": "each element's outermost atom lies at a depth of 0.0 Å for Pd and 1.9 Å for La", "bare_work_function_eV": 4.77}, "film": {"formula": "YPt2", "space_group": "Fd-3m", "lattice_lengths_A": [7.633, 7.633, 7.633], "face": "(100)", "cells_in_the_ending": 1, "outer_planes_before_relaxing": "Y, Pt₂ at 1.0 Å, Y at 1.9 Å, Pt₂ at 2.9 Å", "on_the_relaxed_bare_face": "each element's outermost atom lies at a depth of 0.0 Å for Pt and 0.4 Å for Y", "note": "The lattice lengths are the unstrained crystal's, and the bare levels the strained film's.", "bare_work_function_eV": 3.36}, "fit": "5 cells of YPt₂(100) on 8 of LaPd₃(100), with [031] along [011], in 140.0 Å² and 201 atoms; the film is strained by −1.9% and −1.9% in the plane and +2.3% along its normal", "values": {"work_of_separation_J_per_m2": 3.4, "shortest_distance_across_A": 2.6, "contact_potential_eV": -1.41}, "standard_errors": {}, "definitions": {"work_of_separation_J_per_m2": "The energy to part the interface into two relaxed slabs, with the film still strained.", "shortest_distance_across_A": "The shortest distance between an atom of the substrate and one of the film.", "contact_potential_eV": "The film's work function less the substrate's, on the bare faces that join."}, "search": ["the learned potential PET-MAD, with D3's dispersion, relaxed 48 placings of 6 pairs of endings, and has a work of separation of 3.61 J/m² for this one", "LaPd₃ ends, before relaxing and in one cell of its face, in Pd₂, LaPd at 2.1 Å", "YPt₂ ends, before relaxing and in one cell of its face, in Y, Pt₂ at 1.0 Å, Y at 1.9 Å, Pt₂ at 2.9 Å"], "other_endings": ["in the same DFT with YPt₂ ending in Pt, Y at 1.0 Å, Pt₂ at 1.9 Å, Y at 2.9 Å (the cut goes through a plane of Pt₂, and leaves it partly filled, with Pt), which ranks 0.31 J/m² behind: contact potential −0.86 eV and work of separation 3.06 J/m², with a bare work function of 3.91 eV for YPt₂ and Pt–Pd nearest across (its joined cell's furthest atom, of Pd, moved 2.25 Å; less sure, for a rearranged joined cell and a rearranged bare slab)", "in the same DFT with YPt₂ ending in Pt₂, Y at 1.0 Å, Pt₂ at 1.9 Å, Y at 2.9 Å, which ranks 0.38 J/m² behind: contact potential −0.30 eV and work of separation 3.05 J/m², with a bare work function of 4.47 eV for YPt₂ and Pt–Pd nearest across (its joined cell's furthest atom, of Pd, moved 1.63 Å; less sure, for a rearranged joined cell and a rearranged bare slab)"], "bonding": "shortest distance across 2.60 Å (Y–Pd, the film's atom first); contacts within 1.17 times their covalent radii and 0.7 Å of both atoms' shortest: Y–Pd 30.0 per nm² at 2.60–3.59 Å, Pt–Pd 21.4 per nm² at 2.64–2.92 Å, Y–La 0.7 per nm² at 3.60 Å", "structure": {"cell_A": [[8.368, 8.368, 0.0], [-8.368, 8.368, 0.0], [0.0, 0.0, 38.4]], "symbols": "La Pd Pd Pd La Pd Pd Pd La Pd Pd Pd La Pd Pd Pd La Pd Pd Pd La Pd Pd Pd La Pd Pd Pd La Pd Pd Pd La Pd Pd Pd La Pd Pd Pd La Pd Pd Pd La Pd Pd Pd La Pd Pd Pd La Pd Pd Pd La Pd Pd Pd La Pd Pd Pd La Pd Pd Pd La Pd Pd Pd La Pd Pd Pd La Pd Pd Pd La Pd Pd Pd La Pd Pd Pd La Pd Pd Pd La Pd Pd Pd Pt Pt Y Pt Pt Y Pt Pt Y Pt Pt Y Pt Pt Y Pt Pt Y Pt Pt Y Pt Pt Y Pt Pt Y Pt Pt Y Pt Pt Y Pt Pt Y Pt Pt Y Pt Pt Y Pt Pt Y Pt Pt Y Pt Pt Y Pt Pt Y Pt Pt Y Pt Pt Y Pt Pt Y Pt Pt Y Pt Pt Y Pt Pt Y Pt Pt Y Pt Pt Y Pt Pt Y Pt Pt Y Pt Pt Y Pt Pt Y Pt Pt Y Pt Pt Y Pt Pt Y Pt Pt Y Pt Pt Y", "substrate_atoms": 96, "positions_from_the_learned_potential_A": [[-4.18, 4.18, 6.92], [-2.09, 6.27, 7.3], [-4.18, 6.28, 9.13], [-2.09, 4.18, 9.12], [4.18, 12.55, 11.26], [-2.09, 6.27, 11.24], [-4.2, 6.28, 13.33], [-2.06, 4.14, 13.35], [-4.13, 4.2, 15.48], [-2.14, 6.2, 15.26], [-2.79, 7.51, 17.57], [-1.92, 3.19, 18.01], [-4.18, 8.37, 6.92], [-2.09, 10.46, 7.3], [-4.18, 10.46, 9.13], [-2.09, 8.36, 9.12], [-4.19, 8.37, 11.26], [-2.09, 10.46, 11.24], [-4.21, 10.49, 13.37], [-2.19, 8.4, 13.34], [-4.33, 8.42, 15.52], [-2.17, 10.55, 15.36], [-4.38, 12.23, 18.38], [-0.05, 8.19, 18.39], [0.0, 0.0, 6.92], [-6.28, 10.46, 7.3], [0.0, 2.09, 9.13], [-6.28, 8.36, 9.12], [8.36, 8.37, 11.26], [2.09, 2.09, 11.24], [-0.01, 2.08, 13.35], [-6.27, 8.36, 13.31], [0.05, 16.6, 15.36], [2.01, 2.12, 15.32], [0.24, 1.4, 17.51], [-5.33, 9.87, 17.87], [0.0, 4.18, 6.92], [2.09, 6.27, 7.3], [0.0, 6.28, 9.13], [2.09, 4.18, 9.12], [-0.01, 4.18, 11.26], [2.09, 6.27, 11.24], [-0.08, 6.27, 13.29], [2.08, 4.13, 13.3], [0.04, 4.21, 15.57], [2.07, 6.3, 15.0], [-0.87, 5.63, 17.94], [2.05, 5.89, 17.64], [0.0, 8.37, 6.92], [2.09, 10.46, 7.3], [0.0, 10.46, 9.13], [2.09, 8.36, 9.12], [-0.01, 8.37, 11.26], [2.09, 10.46, 11.24], [-0.05, 10.46, 13.32], [2.08, 8.43, 13.31], [-0.31, 8.35, 15.44], [2.14, 10.54, 15.14], [0.76, 10.64, 17.86], [2.04, 8.44, 16.74], [0.0, 12.55, 6.92], [2.09, 14.64, 7.3], [0.0, 14.64, 9.13], [2.09, 12.55, 9.12], [-0.01, 12.55, 11.26], [2.09, 14.64, 11.24], [0.01, 14.6, 13.32], [2.13, 12.59, 13.28], [0.15, 12.48, 15.5], [2.12, 14.58, 15.33], [-6.06, 7.3, 17.89], [1.86, 13.1, 17.87], [4.18, 4.18, 6.92], [-2.09, 14.64, 7.3], [4.19, 6.28, 9.13], [-2.09, 12.55, 9.12], [4.18, 4.18, 11.26], [6.27, 6.27, 11.24], [4.27, 6.26, 13.31], [-2.09, 12.56, 13.38], [4.08, 4.25, 15.57], [-2.01, 14.59, 15.41], [4.87, 6.43, 17.93], [-1.75, 12.66, 17.48], [4.18, 8.37, 6.92], [6.28, 10.46, 7.3], [4.19, 10.46, 9.13], [6.28, 8.36, 9.12], [4.18, 8.37, 11.26], [6.27, 10.46, 11.24], [4.27, 10.47, 13.34], [6.32, 8.35, 13.32], [4.4, 8.36, 15.44], [-1.99, 2.08, 15.42], [3.68, 10.78, 17.52], [5.91, 8.89, 17.99], [-3.49, 10.66, 31.48], [2.46, 3.09, 31.47], [-5.53, 8.55, 30.96], [-0.1, 16.48, 29.59], [0.74, 2.27, 29.61], [-4.7, 11.05, 28.79], [-6.78, 8.96, 27.72], [-4.27, 8.13, 27.7], [1.16, 3.52, 26.76], [-5.12, 9.8, 25.8], [-5.96, 7.29, 25.8], [0.32, 1.02, 24.82], [-3.45, 10.68, 23.84], [2.38, 3.08, 23.93], [-5.56, 8.51, 22.88], [-0.09, 16.5, 21.94], [0.8, 2.25, 21.93], [-4.61, 10.99, 20.95], [-6.79, 8.89, 19.98], [-4.26, 8.22, 19.86], [1.16, 3.55, 19.02], [1.53, 8.98, 31.48], [-0.88, 9.79, 31.47], [-0.51, 6.87, 30.96], [-3.45, 6.44, 29.59], [-2.61, 8.96, 29.61], [0.32, 9.38, 28.79], [-1.76, 7.29, 27.72], [0.75, 6.45, 27.7], [-2.18, 10.22, 26.76], [-0.1, 8.13, 25.8], [-0.94, 5.62, 25.8], [-3.03, 7.71, 24.82], [1.58, 9.01, 23.9], [-0.95, 9.81, 23.85], [-0.53, 6.88, 22.9], [-3.62, 6.47, 21.88], [-2.67, 8.94, 21.96], [0.22, 9.46, 20.94], [-1.77, 7.19, 20.14], [0.68, 6.27, 20.1], [-2.23, 10.14, 18.55], [-5.16, 5.64, 31.48], [0.79, 14.81, 31.47], [1.17, 11.89, 30.96], [-1.78, 11.46, 29.59], [-0.94, 13.99, 29.61], [2.0, 14.4, 28.79], [-0.08, 12.31, 27.72], [2.42, 11.47, 27.7], [-0.51, 15.24, 26.76], [1.58, 13.15, 25.8], [0.74, 10.64, 25.8], [-1.35, 12.73, 24.82], [-5.14, 5.58, 23.87], [0.74, 14.85, 23.89], [1.18, 11.91, 22.88], [-1.74, 11.46, 21.86], [-0.82, 13.93, 21.95], [1.93, 14.41, 20.82], [-0.1, 12.35, 19.83], [2.36, 11.46, 20.0], [-0.52, 15.12, 18.58], [-0.14, 3.96, 31.48], [-2.56, 4.77, 31.47], [6.19, 10.22, 30.96], [3.24, 9.79, 29.59], [4.08, 12.31, 29.61], [-1.35, 4.36, 28.79], [4.94, 10.64, 27.72], [-0.93, 1.43, 27.7], [-3.86, 5.2, 26.76], [-1.77, 3.11, 25.8], [5.76, 8.97, 25.8], [3.67, 11.06, 24.82], [-0.12, 3.94, 23.83], [-2.62, 4.83, 23.83], [6.17, 10.21, 22.92], [3.23, 9.79, 21.96], [4.08, 12.29, 21.92], [-1.39, 4.34, 20.99], [4.93, 10.57, 20.03], [-0.93, 1.5, 20.04], [-3.86, 5.18, 18.91], [6.55, 7.31, 31.48], [4.14, 8.11, 31.47], [4.51, 5.2, 30.96], [1.57, 4.77, 29.59], [2.41, 7.29, 29.61], [5.35, 7.71, 28.79], [3.26, 5.61, 27.72], [-2.6, 13.15, 27.7], [2.84, 8.54, 26.76], [4.92, 6.46, 25.8], [-4.28, 12.31, 25.8], [1.99, 6.04, 24.82], [6.58, 7.27, 23.84], [4.07, 8.12, 23.86], [4.51, 5.21, 22.9], [1.69, 4.74, 22.0], [2.28, 7.31, 22.01], [5.53, 7.69, 20.95], [3.34, 5.77, 20.14], [-2.57, 13.29, 20.06], [2.93, 8.51, 19.22]], "relaxed_positions_A": [[-4.18, 4.18, 6.92], [-2.09, 6.27, 7.3], [-4.18, 6.28, 9.13], [-2.09, 4.18, 9.12], [4.18, 12.55, 11.26], [-2.09, 6.27, 11.24], [-4.19, 6.28, 13.34], [-2.07, 4.15, 13.37], [-4.14, 4.2, 15.49], [-2.15, 6.22, 15.31], [-2.78, 7.55, 17.61], [-1.87, 3.21, 18.0], [-4.18, 8.37, 6.92], [-2.09, 10.46, 7.3], [-4.18, 10.46, 9.13], [-2.09, 8.36, 9.12], [-4.19, 8.37, 11.26], [-2.09, 10.46, 11.24], [-4.22, 10.48, 13.38], [-2.18, 8.4, 13.33], [-4.33, 8.4, 15.52], [-2.16, 10.54, 15.38], [-4.36, 12.22, 18.42], [-0.09, 8.25, 18.44], [0.0, 0.0, 6.92], [-6.28, 10.46, 7.3], [0.0, 2.09, 9.13], [-6.28, 8.36, 9.12], [8.36, 8.37, 11.26], [2.09, 2.09, 11.24], [-0.02, 2.08, 13.37], [-6.28, 8.36, 13.32], [0.03, 16.6, 15.39], [2.02, 2.1, 15.36], [0.28, 1.42, 17.54], [-5.29, 9.86, 17.9], [0.0, 4.18, 6.92], [2.09, 6.27, 7.3], [0.0, 6.28, 9.13], [2.09, 4.18, 9.12], [-0.01, 4.18, 11.26], [2.09, 6.27, 11.24], [-0.08, 6.26, 13.3], [2.07, 4.13, 13.33], [0.04, 4.22, 15.57], [2.07, 6.31, 15.03], [-0.85, 5.68, 17.94], [2.07, 5.86, 17.64], [0.0, 8.37, 6.92], [2.09, 10.46, 7.3], [0.0, 10.46, 9.13], [2.09, 8.36, 9.12], [-0.01, 8.37, 11.26], [2.09, 10.46, 11.24], [-0.04, 10.46, 13.31], [2.08, 8.43, 13.3], [-0.29, 8.36, 15.43], [2.14, 10.51, 15.17], [0.77, 10.67, 17.86], [2.02, 8.42, 16.81], [0.0, 12.55, 6.92], [2.09, 14.64, 7.3], [0.0, 14.64, 9.13], [2.09, 12.55, 9.12], [-0.01, 12.55, 11.26], [2.09, 14.64, 11.24], [-0.0, 14.6, 13.32], [2.12, 12.57, 13.3], [0.15, 12.47, 15.48], [2.11, 14.58, 15.34], [-6.07, 7.3, 17.91], [1.87, 13.12, 17.89], [4.18, 4.18, 6.92], [-2.09, 14.64, 7.3], [4.19, 6.28, 9.13], [-2.09, 12.55, 9.12], [4.18, 4.18, 11.26], [6.27, 6.27, 11.24], [4.25, 6.26, 13.31], [-2.1, 12.55, 13.37], [4.08, 4.25, 15.57], [-2.03, 14.58, 15.41], [4.86, 6.44, 17.94], [-1.76, 12.69, 17.47], [4.18, 8.37, 6.92], [6.28, 10.46, 7.3], [4.19, 10.46, 9.13], [6.28, 8.36, 9.12], [4.18, 8.37, 11.26], [6.27, 10.46, 11.24], [4.26, 10.47, 13.34], [6.3, 8.35, 13.33], [4.37, 8.34, 15.44], [-2.01, 2.07, 15.43], [3.68, 10.76, 17.54], [5.9, 8.92, 17.95], [-3.49, 10.66, 31.51], [2.47, 3.09, 31.5], [-5.53, 8.55, 30.99], [-0.1, 16.49, 29.62], [0.74, 2.27, 29.64], [-4.69, 11.06, 28.82], [-6.77, 8.96, 27.75], [-4.27, 8.13, 27.73], [1.16, 3.53, 26.79], [-5.12, 9.81, 25.83], [-5.95, 7.3, 25.83], [0.32, 1.02, 24.85], [-3.43, 10.68, 23.87], [2.39, 3.07, 23.93], [-5.56, 8.51, 22.93], [-0.09, 16.53, 21.94], [0.79, 2.27, 21.91], [-4.62, 10.98, 21.01], [-6.77, 8.91, 19.99], [-4.26, 8.22, 19.87], [1.18, 3.57, 19.04], [1.53, 8.99, 31.51], [-0.88, 9.79, 31.5], [-0.51, 6.87, 30.99], [-3.45, 6.45, 29.62], [-2.61, 8.97, 29.64], [0.33, 9.38, 28.82], [-1.75, 7.29, 27.75], [0.75, 6.46, 27.73], [-2.18, 10.22, 26.79], [-0.1, 8.13, 25.83], [-0.93, 5.62, 25.83], [-3.03, 7.71, 24.85], [1.6, 9.01, 23.93], [-0.93, 9.82, 23.86], [-0.52, 6.89, 22.93], [-3.64, 6.49, 21.9], [-2.66, 8.93, 21.96], [0.24, 9.47, 21.0], [-1.76, 7.15, 20.17], [0.69, 6.3, 20.09], [-2.22, 10.18, 18.6], [-5.16, 5.64, 31.51], [0.79, 14.81, 31.5], [1.17, 11.89, 30.99], [-1.78, 11.47, 29.62], [-0.94, 13.99, 29.64], [2.0, 14.4, 28.82], [-0.08, 12.31, 27.75], [2.42, 11.48, 27.73], [-0.51, 15.24, 26.79], [1.58, 13.15, 25.83], [0.74, 10.64, 25.83], [-1.35, 12.73, 24.85], [-5.13, 5.57, 23.9], [0.75, 14.86, 23.91], [1.19, 11.93, 22.91], [-1.75, 11.47, 21.84], [-0.81, 13.93, 21.96], [1.94, 14.43, 20.87], [-0.08, 12.35, 19.84], [2.36, 11.45, 20.0], [-0.53, 15.12, 18.62], [-0.14, 3.97, 31.51], [-2.56, 4.77, 31.5], [6.19, 10.22, 30.99], [3.25, 9.79, 29.62], [4.09, 12.31, 29.64], [-1.35, 4.36, 28.82], [4.94, 10.64, 27.75], [-0.92, 1.43, 27.73], [-3.86, 5.2, 26.79], [-1.77, 3.11, 25.83], [5.76, 8.97, 25.83], [3.67, 11.06, 24.85], [-0.11, 3.94, 23.86], [-2.61, 4.83, 23.84], [6.17, 10.22, 22.96], [3.25, 9.81, 21.97], [4.09, 12.29, 21.9], [-1.37, 4.35, 21.03], [4.95, 10.58, 20.0], [-0.94, 1.48, 20.01], [-3.85, 5.2, 18.93], [6.55, 7.31, 31.51], [4.14, 8.12, 31.5], [4.51, 5.2, 30.99], [1.57, 4.77, 29.62], [2.41, 7.29, 29.64], [5.35, 7.71, 28.82], [3.27, 5.62, 27.75], [-2.6, 13.15, 27.73], [2.84, 8.55, 26.79], [4.92, 6.46, 25.83], [-4.28, 12.32, 25.83], [2.0, 6.04, 24.85], [6.6, 7.27, 23.87], [4.09, 8.11, 23.87], [4.51, 5.21, 22.93], [1.69, 4.76, 22.02], [2.28, 7.33, 22.01], [5.52, 7.69, 21.0], [3.35, 5.74, 20.16], [-2.56, 13.32, 20.07], [2.92, 8.5, 19.25]], "largest_force_eV_per_A": 0.016}, "notes_on_the_results": {"warnings": ["The joined cell has rearranged, moving an atom of Pd in LaPd₃ by 2.6 Å, and another search could end elsewhere.", "Alone, the slab of LaPd₃ has rearranged, moving an atom of Pd by 2.6 Å. Its bare levels are that slab's, and the work is measured against it.", "Alone, the slab of YPt₂ has rearranged, moving an atom of Pt by 3.6 Å. Its bare levels are that slab's, and the work is measured against it."]}, "run_times": ["structure search with the learned potential PET-MAD and D3 (201 atoms): 821 s on 16 vCPUs (AMD EPYC).", "r²SCAN+rVV10 relaxation of a slab in our DFT code, 7 runs (96 to 201 atoms): 211 to 2,977 s each on 16 vCPUs (AMD EPYC, Intel Xeon).", "r²SCAN+rVV10 single point of a slab in our DFT code, 3 runs (201 atoms): 504 to 545 s each on 60 vCPUs (AMD EPYC, Intel Xeon).", "r²SCAN+rVV10 single point of a slab in our DFT code, 4 runs (96 to 105 atoms): 300 to 395 s each on 16 vCPUs (AMD EPYC)."]}